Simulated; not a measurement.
{"formula": "SiC", "space_group": "F-43m", "property": "point defect", "of": {"defect": "Y on Si's site"}, "method": {"name": "HSE06 supercell at one k-point, with the atoms relaxed from where r²SCAN left them after a search in PBEsol, and corrected for its size, with r²SCAN's changes of energy in a larger supercell of 144 atoms", "program": "VASP 6.6.1, with our DFT code for the band gap and the permittivities, and pydefect 0.10.1 for the correction", "known_error": "This sort of defect wasn't checked systematically, but donors' levels deeper than 0.1 eV were 0.3 eV from measured ones on average, and anion vacancies' 0.5 eV; those tests had no larger supercell and no relaxation in the hybrid. This method failed a later check on impurities of many sorts, though it would have passed without the cases in Ge. It missed 11 of 52 measured levels, and we allowed at most a fifth. With each missed one put at a band edge, it was off by 17% of the gap on average, and a guess of mid-gap by 24%. That leaves out 54 more, which it hadn't settled or hadn't been run for. Of the 33 in hosts other than Ge it missed 2, and was off by 9%, against that guess's 24%."}, "notes": ["Charges from +1 to −1 were calculated, in a supercell of 72 atoms whose images lie 9.7 Å apart. There, at one mean-value k-point, away from Γ, VASP relaxed ten defect structures with PBEsol, and then, with r²SCAN, the best at each charge that the defect held. A relaxation stops, often at its first step in the second functional, once it is predicted to gain under 4 meV more in the first or 8 meV in the second, and that gain is counted. One that runs out of steps may have up to 50 meV left. The size correction (after Kumagai and Oba) uses a static permittivity of 9.8.", "Each charge's spin was chosen at a k-point that splits degenerate levels, and in PBEsol unless another came close there, so a higher one may be the true one. Only the nearest neighbours are listed, so longer bonds may be left out.", "The remaining notes are on the crystal's structure and ground state.", "The gap in r²SCAN is typically 20 to 30% too narrow, by our tests."], "caution": "Some of these results are doubtful; see the notes after them.", "structure": {"cell": {"a": 4.356}, "sites": [["Si", "4a", 0, 0, 0], ["C", "4c", 0.25, 0.25, 0.25]], "relaxed_in": "r²SCAN", "starting_structure": "a measured one from the Crystallography Open Database"}, "values": {"host_band_gap_eV": 2.23, "stable_charges": [1, 0, -1], "transition_levels": [{"charges": "+1/0", "above_valence_band_eV": 0.47, "below_conduction_band_eV": 1.76}, {"charges": "0/-1", "above_valence_band_eV": 0.96, "below_conduction_band_eV": 1.27}], "capture_of_a_carrier": {"charge_before": 0, "captures": "electron", "zero_phonon_line_eV": 1.27, "relaxation_energy_eV": 0.56, "mean_phonon_energy_meV": 75, "huang_rhys_factor": 7.4, "classical_barrier_to_nonradiative_capture_eV": 0.22, "emission_peak_if_radiative_eV": 0.71, "emission_width_at_300_K_eV": 0.51}}, "ground_state": {"method": "r²SCAN", "program": "our DFT code", "energy_above_hull_meV_per_atom": 0, "magnetic_order": "none"}, "notes_on_the_results": {"notes": ["VASP then relaxed the perfect cell and four of the defect's structures in HSE06, on the same lattice. The perfect cell's atoms hardly moved. The valence-band top is the perfect cell's highest level, moved by r²SCAN's step from its k-point to the true top, and the gap of 2.2 eV is HSE06's by our DFT code.", "With r²SCAN, VASP also relaxed the states that are stable or nearly so in a larger supercell, of 144 atoms whose images lie 12.7 Å apart, and corrected them likewise. That changed their energies by −0.06 eV at +1, +0.04 eV at 0 and +0.01 eV at −1. HSE06 wasn't run in that cell, and its energies at those charges are given the same changes. A still larger cell might move a level by up to as much again, either way.", "As the Fermi level rises through the gap, the defect's charge goes from +1 to 0, then −1. (+1/0) lies 0.47 eV above the valence-band top and 1.76 eV below the conduction-band bottom. (0/−1) lies 0.96 eV above the valence-band top and 1.27 eV below the conduction-band bottom.", "Counting from the valence-band top, the study from r²SCAN's energies, in the same gap, has (+1/0) at 0.59 eV; (0/−1) at 1.14 eV. Not all of that study's levels are settled.", "At a charge of −1, it has 4 C at 2.20 Å, where Si had 4 C at 1.89 Å. At a charge of 0, with one unpaired electron and 73% of the atoms' spin on one C and one Y, it has 4 C at 2.20 to 2.24 Å, where Si had 4 C at 1.89 Å. At a charge of +1, with two unpaired electrons and 73% of the atoms' spin on one Y and two C, it has 4 C at 2.21 to 2.24 Å, where Si had 4 C at 1.89 Å.", "The defect's own relaxation in HSE06 gained 0.12 eV at +1, 0.01 eV at 0 and 0.00 eV at −1.", "At a charge of 0 the defect can capture an electron from the conduction-band bottom, which frees 1.27 eV. The atoms then move, by 1.7 amu^½ Å in mass-weighted distance, and give 0.56 eV to phonons, so the emission peaks at 0.71 eV. Of that relaxation, 0.11 eV is the correction for the cell's size, mostly for the ions' polarisation beyond it. The motion and its forces are only those within the cell. By the forces that set off that motion, the phonons' mean energy is 75 meV, and so the Huang–Rhys factor is 7.4. That makes the band 0.48 eV wide at half its height in the cold, and 0.51 eV at 300 K. The two states' parabolas cross 0.22 eV up, which is the classical barrier to capture without light. Any error in HSE06's gap passes into these energies. Stiff modes rule the phonons' mean energy, so the Huang–Rhys factor is a lower bound. In our one test, HSE06 put the emission of C in GaN 0.6 eV too low.", "The functionals r²SCAN, HSE06 and DD-RSH-CAM agree that this defect can turn positive (a donor level) or negative (an acceptor level), and that it is stable at a charge of +1, 0 and −1. A level counts here however deep it is, and needn't dope the crystal. Further charges may be stable in r²SCAN. Of the levels that can be compared, (0/−1) differs most: r²SCAN, HSE06 and DD-RSH-CAM put it 51%, 43% and 47% of the way up their gaps, and differ by 8% of the gap. Levels that aren't settled in r²SCAN are left out of this comparison, and the functionals may differ more on those. These results aren't independent: each hybrid starts from r²SCAN's structures and spins and tries no other charge, and r²SCAN takes HSE06's band edges.", "Across a series of dopants on Si's site in this crystal, r²SCAN, HSE06 and DD-RSH-CAM mostly agree on the trend of the levels that all three give as values. Among 16 dopants, 63 pairs of those levels have the same charges and lie at least 5% of the gap apart in some functional, and all three put 58 of these pairs in the same order. That leaves out any level that one of them doesn't settle, on which they may agree less. On whether a dopant can turn positive, negative, both or neither anywhere in the gap, they agree for 14 of the 20 whose stable charges all three give."]}, "run_times": {"this_property": ["Our DFT code, r²SCAN single point (2 atoms, 432 k-points): 3 s on 4 vCPUs (AMD EPYC).", "Our DFT code, HSE06 single point with band energies (2 atoms, 432 k-points, bands at 1 k-point): 4 s on 16 vCPUs (AMD EPYC).", "Our DFT code, r²SCAN single point with band energies (2 atoms, 10×10×10 k-mesh, bands at 4 k-points): 3 s on 4 vCPUs (AMD EPYC).", "Our DFT code, r²SCAN DFPT Γ-point phonons, permittivity and Born charges with their ground state (2 atoms, 432 k-points, further k-points of its own for the field's response): 5 s on 4 vCPUs (AMD EPYC).", "pydefect, finite-size charge corrections, 21 runs: 2 to 4 s each on 4 vCPUs (AMD EPYC), summing to 55 s.", "Its runs, timed or not, include those on the perfect crystal, and the semilocal search for the defect's structures."]}}